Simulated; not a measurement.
{"formula": "Zr3Rh2PtZn3", "space_group": "P-62m", "property": "optical response and colour of a metal", "method": {"name": "r²SCAN", "program": "dft", "known_error": "In our tests on 21 metals, its reflectance near 633 nm missed the measured one by 4 percentage points in the median, but by 19 to 28 in copper, TiN and AuAl₂, and in an earlier test by 38 in VN."}, "notes": ["The spectrum is that of independent particles, without local fields or spin–orbit coupling. The free electrons' damping isn't calculated, but taken as 0.1 eV. The transitions between bands are smeared by 0.1 eV, and their lifetimes, which would smooth peaks and dips, are left out.", "A reflectance is a flat surface's at normal incidence, and the colour is that of its mirror reflection in daylight. They and ε are means over polarisations. The film is free-standing and has that mean ε, and the sunlight is AM1.5G. The sphere is far smaller than the wavelength, and a value for a range is a mean over photon energy.", "The lowest plasmon is taken as the first energy at which ε₁ rises through zero with an ε₂ under 2, or under 5 if that zero is sharp. The strongest peak of energy loss can lie far higher. Over 8 eV ε₁ often grazes zero, so the plasmon can be many eV wide, and another zero could have counted. Its energy hasn't been tested against measurement."], "values": {"unscreened_plasma_energy_of_free_electrons_eV": 3.42, "least_unscreened_plasma_energy_over_polarisations_eV": 2.8, "polarisation_of_plasmon_and_onset": "along c", "lowest_plasmon_eV": 13.33, "interband_onset_eV": null, "reflectance_percent": {"450 nm": 52, "550 nm": 54, "633 nm": 53, "650 nm": 53}, "permittivity_at_633_nm": {"ε1": 3.1, "ε2": 21}, "interband_ε2": {"0.5 eV": 117, "0.75 eV": 50, "1 eV": 40, "1.25 eV": 21, "1.5 eV": 23, "2 eV": 21, "3 eV": 16, "5 eV": 9.6}, "colour_CIELAB": {"L*": 79, "a*": -2, "b*": 1, "C*": 3}, "sunlight_absorbed_by_an_opaque_piece_percent": 40, "daylight_through_a_10_nm_film_percent": 20, "width_of_hyperbolic_range_eV": 0.0, "absorption_of_a_small_sphere_in_water_um2_per_um3": {"400 to 700 nm": 13, "700 to 1350 nm": 5.7}, "mean_interband_ε2_from_800_to_2500_nm": 44}, "structure": {"cell": {"a": 7.123, "c": 3.474}, "sites": [["Zr", "3f", 0.4033, 0, 0], ["Rh", "2d", "1/3", "2/3", 0.5], ["Pt", "1a", 0, 0, 0], ["Zn", "3g", 0.7334, 0, 0.5]], "relaxed_in": "r²SCAN", "starting_structure": "a calculated one from the Open Quantum Materials Database"}, "ground_state": {"method": "r²SCAN", "program": "dft", "energy_above_hull_meV_per_atom": 44, "magnetic_order": "none"}, "notes_on_the_results": {"notes": ["The free electrons' plasma energy is 3.42 eV (2.8 across c and 4.4 along c). The plasmon is given for light polarised along c, where the crystal conducts best. That polarisation's ε₁ first rises through zero at 2.60 eV, but with an ε₂ of 15 that is too damped to count as a plasmon. The lowest zero that is sharp, or has little loss, is the plasmon at 13.33 eV.", "For light polarised along c, the ε₂ of the transitions between bands is already over 1 at 0.3 eV, the lowest energy that is looked at, so no onset is given. A clear window, in which it stays under 1 just above the plasmon, is looked for only where the plasmon lies under 5 eV.", "At 633 nm, by axis, ε is 5.9 + 22i across c and −2.4 + 19i along c. Depending on the polarisation, it reflects 52% across c and 55% along c, a contrast of 4 points by the unrounded values.", "The absorption of a small sphere of it in water has no strong, clear peak between 0.5 and 5 eV, but rises to 54 μm² per μm³ by 5 eV. The sphere's plasmon needs ε₁ near −3.5 and a small ε₂.", "From 1.62 eV to 2.41 eV, ε₁ is negative for one polarisation and positive for another, and that is the widest of several such stretches. But to count as hyperbolic it has to be larger in size than ε₂ in both, and no such range is 0.05 eV wide. Within that stretch it comes nearest at 1.76 eV, where ε is 5.1 + 18i across c and −4.3 + 22i along c."]}, "run_times": {"this_property": ["r²SCAN single point with independent-particle optics (9 atoms, 468 k-points, 140 bands, k·p interpolation between the k-points): 1.7 min on 4 vCPUs (AMD EPYC)."]}}